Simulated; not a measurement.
{"formula": "La5Sn2Te2", "space_group": "Cmce", "property": "relaxed structure and formation energy", "method": {"name": "r²SCAN+rVV10", "program": "dft"}, "notes": ["A learned potential took the relaxation's first steps, and DFT finished it. No distortion of lower symmetry was looked for, except any that an order of spins or orbitals brings, so the crystal may be unstable against one.", "The values with spin–orbit coupling rest on a further run, with no atom moved and the spins started along c. All the others leave it out.", "The hull is built from a list of measured and predicted phases of these elements, in the same method. Most of those were relaxed by a learned potential and then loosely by DFT, which in a few left the potential's cell as it was.", "The states at the Fermi level are averaged over about 0.1 eV.", "A label such as La1 counts that element's sites, in the structure's order.", "The formation energy is relative to double hcp La, grey Sn and trigonal Te.", "Our list of phases has no other structure of this formula, so none was compared."], "caution": "Some of these results are doubtful; see the notes after them.", "structure": {"cell": {"a": 16.215, "b": 8.508, "c": 8.534}, "sites": [["La", "4a", 0, 0, 0], ["La", "16g", 0.1344, 0.1714, 0.3315], ["Sn", "8f", 0, 0.1276, 0.6278], ["Te", "8d", 0.203, 0, 0]], "relaxed_in": "r²SCAN+rVV10", "before_relaxation": {"source": "a calculated one from the Alexandria database", "space_group": "Cmce", "cell": {"a": 16.222, "b": 8.512, "c": 8.585}, "sites": [["La", "4a", 0, 0, 0], ["La", "16g", 0.1358, 0.1707, 0.3324], ["Sn", "8f", 0, 0.1292, 0.6291], ["Te", "8d", 0.2014, 0, 0]]}}, "values": {"formation_energy_eV_per_atom": -1.295, "energy_above_hull_meV_per_atom": 31, "cohesive_energy_eV_per_atom": 4.97, "band_gap_eV": 0.0, "states_at_fermi_level_per_eV_per_atom": 0.74, "unenhanced_sommerfeld_coefficient_mJ_per_K2_per_mol_of_atoms": 1.75, "density_g_per_cm3": 6.7, "volume_Å3_per_atom": 32.7, "magnetic_order": "antiferromagnetic", "kind_of_order_is_decided_in_this_method": true, "net_moment_μB_per_formula_unit": 0.0, "formation_energy_with_spin_orbit_eV_per_atom": -1.294, "band_gap_with_spin_orbit_eV": 0.0, "states_at_fermi_level_with_spin_orbit_per_eV_per_atom": 0.74, "dimensions_of_bonding": 3, "is_polar": false, "nearest_neighbours_Å": {"Sn–Sn": 3.08, "La–Sn": 3.27, "La–Te": 3.29}, "neighbours": {"La1": "2 Te at 3.29 Å, 4 Sn (2 at 3.35 and 2 at 3.36 Å) and 8 La (4 at 3.83 and 4 at 3.86 Å)", "La2": "3 Sn (1 at 3.27, 1 at 3.36 and 1 at 3.37 Å), 3 Te (2 at 3.34 and 1 at 3.37 Å) and 4 La at 3.83 to 4.10 Å", "Sn": "1 Sn at 3.08 Å and 8 La at 3.27 to 3.37 Å", "Te": "7 La (1 at 3.29, 4 at 3.34 and 2 at 3.37 Å)"}, "lowest_mixture_of_other_formulas": [{"formula": "La4SnTe3", "space_group": "I4/mmm", "share_of_atoms": 0.593, "formation_energy_eV_per_atom": -1.673, "structure_is_from": "Alexandria"}, {"formula": "La5Sn3", "space_group": "I4/mcm", "share_of_atoms": 0.37, "formation_energy_eV_per_atom": -0.846, "structure_is_from": "the Materials Project"}, {"formula": "La3Sn", "space_group": "Pm-3m", "share_of_atoms": 0.037, "formation_energy_eV_per_atom": -0.581, "structure_is_from": "the Materials Project"}], "energy_above_that_mixture_meV_per_atom": 31}, "notes_on_the_results": {"notes": ["Through its 2 Te, La1 shares corners with 12 La (La–Te–La 71 to 142°). Through its 3 Te, La2 shares edges with 2 La, and corners with 14 La (La–Te–La 71 to 144°). That count leaves out Sn.", "Only some starts reach its moments, and DFT often gives such a metal moments that the real one lacks, so this one's may not be real."], "on_the_method": {"known_error": "On compounds with a large volume per atom in our tests, it missed measured formation enthalpies by 0.06 eV per atom and volumes by 1.7% on average. Its competing phases and elements may have used any of our builds. Put on one zero, their energies agreed within 0.13 meV per atom in nine of ten, but about one magnetic run in fifty ended in another state."}}, "run_times": {"relaxation_and_ground_state": ["The learned potential PET-MAD, first guess at the structure, which DFT may not use (18 atoms): 11 s on 4 vCPUs (AMD EPYC).", "r²SCAN+rVV10 single point (18 atoms, 16 k-points, spin-polarised): 53 s on 4 vCPUs (AMD EPYC).", "r²SCAN+rVV10 single point, 16 runs: from 10 s (18 atoms, 72 k-points, light settings) to 99 s (36 atoms, 108 k-points, spin-polarised) on 16 vCPUs, summing to 11 min.", "r²SCAN+rVV10 relaxation, 5 runs (spin-polarised): from 74 s (18 atoms, 72 k-points, 7 steps) to 6.1 min (36 atoms, 36 k-points, 4 steps) on 16 vCPUs, summing to 14 min.", "r²SCAN+rVV10 relaxation (36 atoms, 108 k-points, spin-polarised, 3 steps): 62 min on 16 vCPUs (AMD EPYC).", "r²SCAN+rVV10 single point with band energies (36 atoms, 108 k-points, bands at 72 k-points, spin-polarised): 4.0 min on 16 vCPUs (AMD EPYC).", "r²SCAN+rVV10 single point with density of states (36 atoms, 18 k-points, 144-point k-mesh for the density of states, spin-polarised): 1.8 min on 16 vCPUs (AMD EPYC).", "r²SCAN+rVV10+SOC single point with density of states (36 atoms, 18 k-points, 144-point k-mesh for the density of states): 9.4 min on 16 vCPUs (AMD EPYC).", "Together these used 27 vCPU-hours."]}}